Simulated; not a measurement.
{"formula": "Sr11In7", "space_group": "Fm-3m", "property": "dilute substitutional solute", "of": {"solute": "Mn"}, "method": {"name": "r²SCAN supercell, relaxed in a fixed cell and corrected for its strain", "program": "dft", "known_error": "In pure non-magnetic metals, plain r²SCAN missed 22 measured heats of solution by 0.13 eV on average and up to 0.5, 32 changes of volume by 0.6 Å³ and up to 3.8, with transition metals' the worst, and 18 bindings with a vacancy by 0.07 eV and up to 0.2, and all three heats at saturation were 0.3 to 0.7 eV too high; no compound was checked; no magnet was checked in this functional."}, "notes": ["An element's sites are numbered in the order in which the structure lists them."], "caution": "Some of these results are doubtful; see the notes after them.", "values": {"heat_of_solution_from_its_element_eV": null, "heat_of_solution_at_saturation_eV": null, "change_of_volume_Å3_per_solute_atom": null}, "structure": {"cell": {"a": 17.815}, "sites": [["Sr", "4a", 0, 0, 0], ["Sr", "4b", 0.5, 0.5, 0.5], ["Sr", "32f", 0.3705, 0.3705, 0.3705], ["Sr", "48h", 0, 0.1677, 0.1677], ["In", "24e", 0.2813, 0, 0], ["In", "32f", 0.19, 0.19, 0.19]], "relaxed_in": "r²SCAN", "starting_structure": "a calculated one from the Materials Project"}, "ground_state": {"method": "r²SCAN", "program": "dft", "energy_above_hull_meV_per_atom": 11, "magnetic_order": "antiferromagnetic"}, "notes_on_the_results": {"notes": ["Those differ slightly, which adds to the error of any difference between the runs, and can by itself fail a check.", "One atom of Mn took the place of one of In or Sr in an antiferromagnetic supercell of 72 atoms that repeats every 12.6 Å, and the atoms were relaxed in the fixed cell. Each of eight unlike sites was calculated.", "With the Mn on Sr4, a check fails. It changes the moments of atoms over 6.0 Å away by up to 0.4 μB, so the supercell has left the crystal's magnetic state. So the numbers below are only as calculated, and none counts as a value.", "Its heat of solution on In2 is 0.69 eV, counted from antiferromagnetic δ-Mn (space group Im-3m, lower in r²SCAN than its usual form). That is for the growth of the host that favours the solute most, with a chemical potential, counted from the element at 0 K, of −0.97 eV for In, in equilibrium with solid Sr₃In₂ (structure by analogy) and solid Sr₂₈In₁₁ from the Materials Project. The heat would be 0.86 eV on Sr1, 1.19 eV on In1, 1.21 eV on In1, 1.53 eV on Sr4, 1.57 eV on Sr2, 1.67 eV on Sr4 and 1.93 eV on Sr3, in the growth that favours each. None of the compounds of Mn that were calculated would form first in that growth, so the heat at saturation is the same. The higher the heat at saturation, the less dissolves.", "With the Mn on In2, relaxing moves the nearest atoms: 3 In by 0.08 Å inwards; 6 Sr by 0.01 Å inwards on average. The Mn ends 0.14 Å off the site, and as nearest neighbours has 3 In at 2.84 Å and 6 Sr at 3.49 to 3.56 Å. By the cell's stress and the host's bulk modulus, each atom of Mn would shrink the crystal by 3.5 Å³, or 9% of a mean atom's volume. The Mn has a moment of 4.41 μB. A real solute's may fluctuate or be screened, which this calculation can't show, and its size and heat depend on it. The cell has a net moment of 5.27 μB, along the solute's.", "On Sr1 the Mn would change the volume by −30.7 Å³, has a moment of 5.09 μB, and has 12 Sr at 4.01 to 4.12 Å and 6 In at 5.09 Å. On In1 it would change the volume by +3.1 Å³, has a moment of 5.16 μB, and has 9 Sr at 3.63 to 3.95 Å. On In1 it would change the volume by +3.2 Å³, has a moment of 5.10 μB, and has 9 Sr at 3.64 to 3.97 Å. On Sr4 it would change the volume by −36.5 Å³, has a moment of 4.55 μB, and has 4 In at 3.02 to 3.16 Å and 1 Sr at 3.52 Å.", "No site between the atoms was calculated. Each cell was relaxed again after the Mn had been pushed 0.3 Å off its place, so that no symmetry could hold it. That lowered the cell's energy by 0.17 eV for the lone Mn on Sr2, and the results above are for that form. A lower form may still have been missed. Zero-point motion and the entropy of vibrations are left out.", "The remaining notes are on the crystal's structure and ground state.", "DFT often gives a metal weak moments that the real one lacks, so this one's may not be real."]}, "run_times": {"this_property": ["Choice of a supercell: 2 s on 16 vCPUs (AMD EPYC).", "r²SCAN single point, 28 runs (72 atoms, spin-polarised): from 52 s (8 k-points) to 62 min (64 k-points) on 16 vCPUs, summing to 6.5 h.", "r²SCAN single point (72 atoms, 64 k-points, spin-polarised): 45 min on 32 vCPUs (Intel Xeon).", "r²SCAN relaxation in a fixed cell, 26 runs (72 atoms, 8 k-points, spin-polarised): from 65 s (4 steps) to 27 min (7 steps) on 16 vCPUs, summing to 4.8 h.", "r²SCAN single point, with its SCF unconverged (72 atoms, 8 k-points, spin-polarised): 62 min on 16 vCPUs (Intel Xeon).", "r²SCAN single point (72 atoms, 8 k-points, spin-polarised): 2.5 h on 32 vCPUs (Intel Xeon).", "Together these used 300 vCPU-hours.", "Its runs, timed or not, include those on the perfect crystal, but not any shared ones behind its elements' energies and its competing phases."]}}